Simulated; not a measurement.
{"series": "Nb on C's site in different crystals, at a charge of +1, as a scatterer of heat", "what_changes": "the host, in order of its own conductivity", "about": "These values are gathered from the members' own records, and the series may have further members that aren't given here. A pair of members is compared in the methods that have both. The methods disagree on it if two put it in opposite orders, each by more than any stated margin, and it's otherwise too close to tell if one is within that margin. Signs are counted likewise. A percentage is null where the mean size is within the margin. Agreement between methods doesn't show that they're right.", "quantities": [{"quantity": "the thermal resistivity that 1e20 defects per cm³ add at 300 K, in m K/kW", "methods_and_checks": ["Each value is from VASP's force constants in that method, our T-matrix for one defect, and phono3py's Boltzmann equation, with our own sum over the three lowest branches. HSE06 and PBEsol take part of their force constants from r²SCAN, so the three aren't independent. Scattering by free carriers is left out, and for dopants that give them the measured added resistivity is typically four times r²SCAN's. For other impurities r²SCAN's is typically off by a factor of 1.6, either way. Both missed our pass mark of 1.5. Defects nearly always lower the conductivity, so the tally of signs says little here."], "members": [{"member": "4H-SiC", "note": "It's at 2a (0, 0, 0.1874). In r²SCAN the guest has moved 1.0 Å off the site of the C that it replaces, so it isn't a plain substitution.", "r²SCAN": 5.87, "HSE06": 5.57, "PBEsol": 6.26}, {"member": "3C-SiC", "note": "In r²SCAN the guest has moved 1.0 Å off the site of the C that it replaces, so it isn't a plain substitution.", "r²SCAN": 4.96, "HSE06": 4.92, "PBEsol": 5.49}, {"member": "diamond", "note": "In r²SCAN the guest has moved 0.5 Å off the site of the C that it replaces, so it isn't a plain substitution.", "r²SCAN": 2.04, "HSE06": 1.83, "PBEsol": 1.99}], "agreement": {"all methods": {"on_each_member's_sign": {"agree": 3, "disagree": 0}, "on_each_pair's_order": {"agree": 3, "disagree": 0}}, "HSE06 against r²SCAN": {"on_each_member's_sign": {"agree": 3, "disagree": 0}, "on_each_pair's_order": {"agree": 3, "disagree": 0}, "mean_difference": -0.183, "mean_absolute_difference_as_percent_of_the_mean_size": 4.3, "mean_absolute_difference_in_changes_between_members_as_percent_of_their_mean_size": 6.8}, "PBEsol against r²SCAN": {"on_each_member's_sign": {"agree": 3, "disagree": 0}, "on_each_pair's_order": {"agree": 3, "disagree": 0}, "mean_difference": 0.29, "mean_absolute_difference_as_percent_of_the_mean_size": 7.5, "mean_absolute_difference_in_changes_between_members_as_percent_of_their_mean_size": 15.1}}}, {"quantity": "the fall in the conductivity, as a mean over directions, at 300 K with 1e20 defects per cm³, in per cent", "methods_and_checks": ["Each value is from VASP's force constants in that method, our T-matrix for one defect, and phono3py's Boltzmann equation, with our own sum over the three lowest branches. HSE06 and PBEsol take part of their force constants from r²SCAN, so the three aren't independent. Scattering by free carriers is left out, and for dopants that give them the measured added resistivity is typically four times r²SCAN's. For other impurities r²SCAN's is typically off by a factor of 1.6, either way. Both missed our pass mark of 1.5. Defects nearly always lower the conductivity, so the tally of signs says little here."], "members": [{"member": "4H-SiC", "note": "It's at 2a (0, 0, 0.1874). In r²SCAN the guest has moved 1.0 Å off the site of the C that it replaces, so it isn't a plain substitution.", "r²SCAN": 70.7, "HSE06": 71.6, "PBEsol": 72.2}, {"member": "3C-SiC", "note": "In r²SCAN the guest has moved 1.0 Å off the site of the C that it replaces, so it isn't a plain substitution.", "r²SCAN": 70.3, "HSE06": 71.8, "PBEsol": 71.7}, {"member": "diamond", "note": "In r²SCAN the guest has moved 0.5 Å off the site of the C that it replaces, so it isn't a plain substitution.", "r²SCAN": 82.1, "HSE06": 82.2, "PBEsol": 81.6}], "agreement": {"margin": 1.0, "all methods": {"on_each_member's_sign": {"agree": 3, "disagree": 0}, "on_each_pair's_order": {"agree": 2, "disagree": 0, "too_close_to_tell": 1}}, "HSE06 against r²SCAN": {"on_each_member's_sign": {"agree": 3, "disagree": 0}, "on_each_pair's_order": {"agree": 2, "disagree": 0, "too_close_to_tell": 1}, "mean_difference": 0.833, "mean_absolute_difference_as_percent_of_the_mean_size": 1.1, "mean_absolute_difference_in_changes_between_members_as_percent_of_their_mean_size": 11.9}, "PBEsol against r²SCAN": {"on_each_member's_sign": {"agree": 3, "disagree": 0}, "on_each_pair's_order": {"agree": 2, "disagree": 0, "too_close_to_tell": 1}, "mean_difference": 0.8, "mean_absolute_difference_as_percent_of_the_mean_size": 1.5, "mean_absolute_difference_in_changes_between_members_as_percent_of_their_mean_size": 16.9}}}, {"quantity": "the guest's mean stiffness against being moved alone, as a change in per cent from that of the atom that it replaces", "methods_and_checks": ["Each value is from VASP's force constants in that method, our T-matrix for one defect, and phono3py's Boltzmann equation, with our own sum over the three lowest branches. HSE06 and PBEsol take part of their force constants from r²SCAN, so the three aren't independent. Scattering by free carriers is left out, and for dopants that give them the measured added resistivity is typically four times r²SCAN's. For other impurities r²SCAN's is typically off by a factor of 1.6, either way. Both missed our pass mark of 1.5."], "members": [{"member": "4H-SiC", "note": "It's at 2a (0, 0, 0.1874). In r²SCAN the guest has moved 1.0 Å off the site of the C that it replaces, so it isn't a plain substitution.", "r²SCAN": 15.0, "HSE06": 14.0, "PBEsol": 14.0}, {"member": "3C-SiC", "note": "In r²SCAN the guest has moved 1.0 Å off the site of the C that it replaces, so it isn't a plain substitution.", "r²SCAN": 11.0, "HSE06": 9.0, "PBEsol": 7.0}, {"member": "diamond", "note": "In r²SCAN the guest has moved 0.5 Å off the site of the C that it replaces, so it isn't a plain substitution.", "r²SCAN": 23.0, "HSE06": 20.0, "PBEsol": 23.0}], "agreement": {"margin": 2.0, "all methods": {"on_each_member's_sign": {"agree": 3, "disagree": 0}, "on_each_pair's_order": {"agree": 3, "disagree": 0}}, "HSE06 against r²SCAN": {"on_each_member's_sign": {"agree": 3, "disagree": 0}, "on_each_pair's_order": {"agree": 3, "disagree": 0}, "mean_difference": -2.0, "mean_absolute_difference_as_percent_of_the_mean_size": 12.2, "mean_absolute_difference_in_changes_between_members_as_percent_of_their_mean_size": 16.7}, "PBEsol against r²SCAN": {"on_each_member's_sign": {"agree": 3, "disagree": 0}, "on_each_pair's_order": {"agree": 3, "disagree": 0}, "mean_difference": -1.67, "mean_absolute_difference_as_percent_of_the_mean_size": 10.2, "mean_absolute_difference_in_changes_between_members_as_percent_of_their_mean_size": 33.3}}}]}